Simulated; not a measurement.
{"formula": "Cs2Pb(OH)6", "space_group": "R-3", "property": "spin–orbit splittings at the band edges", "method": {"name": "r²SCAN with spin–orbit coupling", "program": "dft", "known_error": "In our tests on 11 semiconductors with no atom heavier than tellurium, r²SCAN's split-off energies were typically 5% under the measured ones (in Carrier and Wei, arXiv:cond-mat/0403409), while its gaps are usually too narrow, and its spin splittings have had only one test against measurement (Sakano et al., arXiv:1205.3005)."}, "notes": ["The bands, and so the gap, were made self-consistent with spin–orbit coupling, with no atom moved.", "The crystal has an inversion, which with time reversal keeps every level twofold, so no band's spins are split.", "Coordinates of k are in the reciprocal axes of the conventional cell.", "The remaining notes are on the crystal's structure and ground state.", "The gap in r²SCAN is typically 20 to 30% too narrow, by our tests."], "structure": {"cell": {"a": 7.23, "c": 13.25}, "sites": [["Cs", "6c", 0, 0, 0.2978], ["Pb", "3a", 0, 0, 0], ["O", "18f", 0.0556, 0.4731, 0.7634], ["H", "18f", 0.0251, 0.5717, 0.7998]], "relaxed_in": "r²SCAN", "starting_structure": "a calculated one, made by putting other elements into a structure from the Materials Project or the Crystallography Open Database and relaxing it with the learned potential PET-OMat"}, "values": {"r²SCAN_gap_without_the_coupling_eV": 2.86, "r²SCAN_gap_with_the_coupling_eV": 2.86, "valence_top_at": "zone-boundary point k = (0.5, 0, 0.5)", "conduction_bottom_at": "Γ", "valence_spin_splitting_meV": 0, "valence_spin_splitting_coefficient_α_eV_Å": 0, "conduction_spin_splitting_meV": 0, "conduction_spin_splitting_coefficient_α_eV_Å": 0}, "ground_state": {"method": "r²SCAN", "program": "dft", "energy_above_hull_meV_per_atom": 0, "magnetic_order": "none"}, "notes_on_the_results": {"notes": ["Without the coupling, neither edge is a threefold level that lies clear of the other bands, so no split-off energy is given."]}, "run_times": {"this_property": ["r²SCAN+SOC single point with band energies (15 atoms, 50 k-points, with a search for the band edges over many further k-points): 6 s on 16 vCPUs (AMD EPYC)."]}}